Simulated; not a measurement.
{"formula": "Lu2Hf2O7", "space_group": "C2/m", "property": "infrared spectrum", "method": {"name": "r²SCAN, from the harmonic vibrations at Γ and the Born charges", "program": "dft", "known_error": "In our tests of r²SCAN on 200 measured infrared and Raman lines of 41 crystals, half of the frequencies were within 1.6% and nine in ten within 7%, soft ones worst, but no intensity was compared with a measurement."}, "notes": ["By symmetry, the optical modes are 8Ag + 7Bg, seen in Raman spectra alone; and 6Au + 9Bu, seen in infrared spectra alone.", "Only a few kinds of bond are examined in naming a mode's motion, so it may also stretch others.", "The lines are at their harmonic, transverse frequencies. Stability away from Γ wasn't calculated. Intensities are areas, averaged over directions and for a mole of the formula as it's written. A relative one has the largest as 100, and is null where symmetry forbids the line. Brackets give the direction of the field that is absorbed. Only the main shares of the kinetic energy are given.", "The values leave out spin–orbit coupling.", "The remaining notes are on the crystal's structure and ground state.", "The gap in r²SCAN is typically 20 to 30% too narrow, by our tests.", "With spin–orbit coupling a gap in r²SCAN is usually too narrow, so it needn't be nearer the real one than the gap without."], "caution": "Some of these results are doubtful; see the notes after them.", "values": {"infrared_active_lines": 15, "strongest_line_cm-1": 511, "its_intensity_km_per_mol": 2075, "total_intensity_km_per_mol": 9571, "highest_polar_longitudinal_frequency_cm-1": 948, "lines": [{"frequency_cm-1": 59, "symmetry": "Bg", "relative_intensity": null, "raman_active": true, "kinetic_energy": "Hf 59%, O 37%"}, {"frequency_cm-1": 104, "symmetry": "Bu (⊥ b)", "relative_intensity": 2, "raman_active": false, "kinetic_energy": "Lu 38%, Hf 34%, O 28%"}, {"frequency_cm-1": 113, "symmetry": "Bg", "relative_intensity": null, "raman_active": true, "kinetic_energy": "Lu 97%"}, {"frequency_cm-1": 122, "symmetry": "Au (∥ b)", "relative_intensity": 4, "raman_active": false, "kinetic_energy": "O 66%, Lu 23%"}, {"frequency_cm-1": 130, "symmetry": "Ag", "relative_intensity": null, "raman_active": true, "kinetic_energy": "Lu 57%, Hf 36%"}, {"frequency_cm-1": 130, "symmetry": "Bu (⊥ b)", "relative_intensity": 3, "raman_active": false, "kinetic_energy": "O 47%, Lu 29%, Hf 24%"}, {"frequency_cm-1": 148, "symmetry": "Bg", "relative_intensity": null, "raman_active": true, "kinetic_energy": "Lu 76%, O 22%"}, {"frequency_cm-1": 178, "symmetry": "Ag", "relative_intensity": null, "raman_active": true, "kinetic_energy": "Hf 64%, Lu 32%"}, {"frequency_cm-1": 192, "symmetry": "Au (∥ b)", "relative_intensity": 2, "raman_active": false, "kinetic_energy": "O 59%, Lu 25%, Hf 15%"}, {"frequency_cm-1": 200, "symmetry": "Bu (⊥ b)", "relative_intensity": 0, "raman_active": false, "kinetic_energy": "O 53%, Hf 31%, Lu 15%"}, {"frequency_cm-1": 205, "symmetry": "Au (∥ b)", "relative_intensity": 0, "raman_active": false, "kinetic_energy": "O 74%, Hf 19%"}, {"frequency_cm-1": 245, "symmetry": "Bu (⊥ b)", "relative_intensity": 22, "raman_active": false, "kinetic_energy": "O 75%, Lu 22%"}, {"frequency_cm-1": 246, "symmetry": "Ag", "relative_intensity": null, "raman_active": true, "kinetic_energy": "Hf 82%"}, {"frequency_cm-1": 257, "symmetry": "Bg", "relative_intensity": null, "raman_active": true, "kinetic_energy": "O 49%, Hf 33%, Lu 18%"}, {"frequency_cm-1": 277, "symmetry": "Ag", "relative_intensity": null, "raman_active": true, "kinetic_energy": "O 88%"}, {"frequency_cm-1": 326, "symmetry": "Au (∥ b)", "relative_intensity": 23, "raman_active": false, "kinetic_energy": "O 96%"}, {"frequency_cm-1": 327, "symmetry": "Bu (⊥ b)", "relative_intensity": 86, "raman_active": false, "kinetic_energy": "O 85%", "motion": "stretches Hf–O"}, {"frequency_cm-1": 337, "symmetry": "Bg", "relative_intensity": null, "raman_active": true, "kinetic_energy": "O 96%"}, {"frequency_cm-1": 354, "symmetry": "Ag", "relative_intensity": null, "raman_active": true, "kinetic_energy": "O 99%"}, {"frequency_cm-1": 376, "symmetry": "Bu (⊥ b)", "relative_intensity": 23, "raman_active": false, "kinetic_energy": "O 98%"}, {"frequency_cm-1": 408, "symmetry": "Bg", "relative_intensity": null, "raman_active": true, "kinetic_energy": "O 99%"}, {"frequency_cm-1": 455, "symmetry": "Ag", "relative_intensity": null, "raman_active": true, "kinetic_energy": "O 98%"}, {"frequency_cm-1": 491, "symmetry": "Au (∥ b)", "relative_intensity": 39, "raman_active": false, "kinetic_energy": "O 94%"}, {"frequency_cm-1": 511, "symmetry": "Bu (⊥ b)", "relative_intensity": 100, "raman_active": false, "kinetic_energy": "O 90%", "motion": "stretches Hf–O"}, {"frequency_cm-1": 604, "symmetry": "Ag", "relative_intensity": null, "raman_active": true, "kinetic_energy": "O 97%", "motion": "stretches Hf–O"}, {"frequency_cm-1": 639, "symmetry": "Au (∥ b)", "relative_intensity": 70, "raman_active": false, "kinetic_energy": "O 96%", "motion": "stretches Hf–O"}, {"frequency_cm-1": 655, "symmetry": "Bu (⊥ b)", "relative_intensity": 37, "raman_active": false, "kinetic_energy": "O 98%", "motion": "stretches Hf–O"}, {"frequency_cm-1": 678, "symmetry": "Bg", "relative_intensity": null, "raman_active": true, "kinetic_energy": "O 95%", "motion": "stretches Hf–O"}, {"frequency_cm-1": 777, "symmetry": "Ag", "relative_intensity": null, "raman_active": true, "kinetic_energy": "O 99%", "motion": "stretches Hf–O"}, {"frequency_cm-1": 880, "symmetry": "Bu (⊥ b)", "relative_intensity": 51, "raman_active": false, "kinetic_energy": "O 99%", "motion": "stretches Hf–O"}]}, "structure": {"cell": {"a": 6.805, "b": 9.298, "c": 5.509, "beta": 100.06}, "sites": [["Lu", "4g", 0, 0.31, 0], ["Hf", "4i", 0.2572, 0, 0.3985], ["O", "2c", 0, 0, 0.5], ["O", "4i", 0.4415, 0, 0.733], ["O", "8j", 0.2315, 0.1759, 0.1989]], "relaxed_in": "r²SCAN", "starting_structure": "a calculated one from the Alexandria database"}, "ground_state": {"method": "r²SCAN", "program": "dft", "energy_above_hull_meV_per_atom": 129, "magnetic_order": "none"}, "notes_on_the_results": {"notes": ["The second strongest line, at 327 cm⁻¹, is 86% as strong as the strongest, so a small error could make them change places.", "The Born charges, as means over directions and each element's atoms, are 3.66 for Lu, 4.39 for Hf and −2.30 for O. A line's dipole needn't follow from the mean Born charges, since their principal values run from −5.31 to −0.97 for O.", "The remaining notes are on the crystal's structure and ground state.", "Another structure of this formula, one built by analogy in space group Fd-3m, lies 42 meV per atom below the crystal."]}, "run_times": {"this_property": ["r²SCAN DFPT Γ-point phonons, permittivity and Born charges with their ground state (11 atoms, 60 k-points, further k-points of its own for the field's response): 29 s on 16 vCPUs (AMD EPYC)."]}}